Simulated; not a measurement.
{"formula": "LaPdSn2", "space_group": "Cmcm", "property": "optical response and colour of a metal", "method": {"name": "r²SCAN", "program": "dft", "known_error": "In our tests on 21 metals, its reflectance near 633 nm missed the measured one by 4 percentage points in the median, but by 19 to 28 in copper, TiN and AuAl₂, and in an earlier test by 38 in VN."}, "notes": ["The spectrum is that of independent particles, without local fields or spin–orbit coupling. The free electrons' damping isn't calculated, but taken as 0.1 eV. The transitions between bands are smeared by 0.1 eV, and their lifetimes, which would smooth peaks and dips, are left out.", "A reflectance is a flat surface's at normal incidence, and the colour is that of its mirror reflection in daylight. They and ε are means over polarisations. The film is free-standing and has that mean ε, and the sunlight is AM1.5G. The sphere is far smaller than the wavelength, and a value for a range is a mean over photon energy.", "r²SCAN misplaces the f levels of La, so the transitions from or to them are unreliable.", "The lowest plasmon is taken as the first energy at which ε₁ rises through zero with an ε₂ under 2, or under 5 if that zero is sharp. The strongest peak of energy loss can lie far higher. Over 8 eV ε₁ often grazes zero, so the plasmon can be many eV wide, and another zero could have counted. Its energy hasn't been tested against measurement."], "structure": {"cell": {"a": 4.553, "b": 19.24, "c": 4.634}, "sites": [["La", "4c", 0, 0.1081, 0.25], ["Pd", "4c", 0, 0.323, 0.25], ["Sn", "4c", 0, 0.458, 0.25], ["Sn", "4c", 0, 0.7488, 0.25]], "relaxed_in": "r²SCAN", "starting_structure": "a calculated one from the Materials Project"}, "values": {"unscreened_plasma_energy_of_free_electrons_eV": 4.12, "least_unscreened_plasma_energy_over_polarisations_eV": 3.08, "polarisation_of_plasmon_and_onset": "along c", "lowest_plasmon_eV": 12.46, "interband_onset_eV": null, "reflectance_percent": {"450 nm": 47, "550 nm": 48, "633 nm": 50, "650 nm": 51}, "permittivity_at_633_nm": {"ε1": 0.48, "ε2": 16}, "interband_ε2": {"0.5 eV": 40, "0.75 eV": 26, "1 eV": 22, "1.25 eV": 20, "1.5 eV": 20, "2 eV": 16, "3 eV": 14, "5 eV": 8.7}, "colour_CIELAB": {"L*": 75, "a*": 2, "b*": 1, "C*": 2}, "sunlight_absorbed_by_an_opaque_piece_percent": 46, "daylight_through_a_10_nm_film_percent": 29, "width_of_hyperbolic_range_eV": 0.0, "absorption_of_a_small_sphere_in_water_um2_per_um3": {"400 to 700 nm": 17, "700 to 1350 nm": 6.6}, "mean_interband_ε2_from_800_to_2500_nm": 24}, "ground_state": {"method": "r²SCAN", "program": "dft", "energy_above_hull_meV_per_atom": 0, "magnetic_order": "none"}, "notes_on_the_results": {"notes": ["The free electrons' plasma energy is 4.12 eV (4.5 along a, 3.1 along b and 4.6 along c). The plasmon is given for light polarised along c, where the crystal conducts best. That polarisation's ε₁ first rises through zero at 2.60 eV, but with an ε₂ of 13 that is too damped to count as a plasmon. The lowest zero that is sharp, or has little loss, is the plasmon at 12.46 eV.", "For light polarised along c, the ε₂ of the transitions between bands is already over 1 at 0.3 eV, the lowest energy that is looked at, so no onset is given. A clear window, in which it stays under 1 just above the plasmon, is looked for only where the plasmon lies under 5 eV.", "At 633 nm, by axis, ε is 0.59 + 15i along a, 4.0 + 18i along b and −3.1 + 16i along c. Depending on the polarisation, it reflects 48% along a, 49% along b and 55% along c, a contrast of 7 points.", "The absorption of a small sphere of it in water has no strong, clear peak between 0.5 and 5 eV, but rises to 57 μm² per μm³ by 5 eV. The sphere's plasmon needs ε₁ near −3.5 and a small ε₂.", "From 1.10 eV to 4.10 eV, ε₁ is negative for one polarisation and positive for another, and that is the widest of several such stretches. But to count as hyperbolic it has to be larger in size than ε₂ in both, and no such range is 0.05 eV wide. Within that stretch it comes nearest at 1.88 eV, where ε is 0.02 + 15i along a, 4.3 + 19i along b and −3.8 + 18i along c."]}, "run_times": {"this_property": ["r²SCAN single point with independent-particle optics (8 atoms, 320 k-points, 91 empty bands): 25 min on 4 vCPUs (AMD EPYC)."]}}